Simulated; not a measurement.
{"formula": "Y2Ag3Al5", "space_group": "Ibam", "property": "Bader charges", "method": {"name": "r²SCAN, with Bader's analysis of the density", "program": "our DFT code", "known_error": "In our tests on over 100 crystals, our DFT code's and VASP's mean charges of an element differed by 0.01 e in the median, and by about 0.3 e at most, in perchlorates, where our DFT code's match a calculation with all the electrons."}, "notes": ["Sites are numbered by element in the order of the structure's list, and are given only where an element's atoms differ by 0.05 e or more.", "A Bader charge is not an oxidation state: in a salt it's usually smaller, and in an alloy it also counts how the atoms share the space.", "Our own script averages the atoms' charges, and gives any maximum of the density on a bond between two like atoms of a non-metal or metalloid to those atoms.", "Electrons between the atoms, as in an electride, count as an atom's unless the density has a maximum there."], "structure": {"cell": {"a": 10.918, "b": 11.973, "c": 6.02}, "sites": [["Y", "8j", 0.2426, 0.3709, 0], ["Ag", "4a", 0, 0, 0.25], ["Ag", "8j", 0.1297, 0.6286, 0], ["Al", "4b", 0.5, 0, 0.25], ["Al", "8g", 0, 0.2421, 0.25], ["Al", "8j", 0.145, 0.1161, 0]], "relaxed_in": "r²SCAN", "starting_structure": "a calculated one from the Alexandria database"}, "values": {"mean_charges_e": {"Y": 1.67, "Ag": -2.16, "Al": 0.63}, "charges_of_unlike_sites_e": {"Ag1": -1.48, "Ag2": -2.51, "Al1": 1.16, "Al2": 0.56, "Al3": 0.44}, "mean_basin_volumes_Å3": {"Y": 17.1, "Ag": 29.4, "Al": 14.8}}, "ground_state": {"method": "r²SCAN", "program": "our DFT code", "energy_above_hull_meV_per_atom": 34, "magnetic_order": "none"}, "run_times": {"this_property": ["Our DFT code, r²SCAN single point with Bader charges (20 atoms, 256 k-points): 27 s on 16 vCPUs (Intel Xeon)."]}}